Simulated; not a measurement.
{"formula": "NbI2Br2", "space_group": "Immm", "property": "refractive index and optical absorption", "method": {"name": "r²SCAN+rVV10 by independent particles, moved to HSE06's gap, without excitons, local fields, phonons or spin–orbit coupling", "program": "dft", "known_error": "In our tests on 54 crystals with direct gaps over 1.2 eV, it missed the refractive index measured below the gap by 3% on average, while Abbe numbers were about a quarter too high, and absorption near the edge was often only half the measured."}, "notes": ["Local fields would lower the index and the absorption most for light polarised perpendicular to its chains. If p, d or f levels of I form a band edge, spin–orbit coupling mixes them, which can brighten a weak or forbidden transition, though not one that parity forbids, and can shrink the spread between polarisations.", "The onsets share the error of HSE06's gap. We have no test on such crystals, and in our tests on other compounds of early transition metals HSE06 was usually wider than the measured gap, mostly an edge of absorption, by 0.4 to 1.0 eV.", "Coordinates of k are in the reciprocal axes of the conventional cell."], "caution": "Some of these results are doubtful; see the notes after them.", "values": {"refractive_index_at_long_wavelengths": 2.6, "electronic_permittivity": 6.76, "refractive_index_at_589_nm": 3.14, "refractive_index_at_589_nm_by_polarisation": {"along a": 3.27, "along b": 3.23, "along c": 2.91}, "birefringence_at_long_wavelengths": 0.22, "birefringence_at_589_nm": 0.357, "abbe_number": null, "onset_of_direct_absorption_at_1_per_μm_eV": 1.98, "onset_above_band_gap_eV": 0.28, "onset_of_direct_absorption_at_10_per_μm_eV": 2.37, "direct_absorption_at_589_nm_per_μm": 0.9, "efficiency_of_an_ideal_solar_cell_0.5_μm_thick_by_direct_absorption_percent": 21.3}, "structure": {"cell": {"a": 7.612, "b": 8.548, "c": 10.008}, "sites": [["Nb", "4e", 0.2105, 0, 0], ["I", "4i", 0, 0, 0.2241], ["I", "4j", 0.5, 0, 0.1922], ["Br", "8n", 0.2377, 0.2887, 0]], "relaxed_in": "r²SCAN+rVV10", "starting_structure": "a calculated one from the Open Quantum Materials Database"}, "ground_state": {"method": "r²SCAN+rVV10", "program": "dft", "energy_above_hull_meV_per_atom": 0, "magnetic_order": "none"}, "notes_on_the_results": {"notes": ["Every transition is moved up by 0.67 eV, which makes the least direct gap 1.74 eV, as in HSE06. The band gap in HSE06 is 1.70 eV, and without phonons nothing is absorbed between the two.", "The transition across r²SCAN+rVV10's least direct gap, at a point near k = (0, 0.18, 0), is weak: its Kane energy 2|p|²/m is 0.03 eV, as a mean over polarisations (0.00 along a, 0.08 along b and 0.00 along c). The first transition at that point whose mean Kane energy is 1 eV or more lies 1.31 eV higher.", "Some polarisation reaches 1 per μm at 1.76 eV, and at 2.15 eV all of them do, a spread of 0.39 eV. By axis, it is first reached at 2.09 eV along a, 1.76 eV along b and 2.15 eV along c. In between, the strongest absorption falls back to 0.66 per μm, at 1.92 eV.", "Up to 9 eV, the mean ε₂, smoothed by 0.1 eV, has peaks of 15 at 3.1 eV, 5.4 at 4.3 eV and 6.6 at 5.7 eV.", "Light of 589 nm lies above the direct gap, so the index there is the real part of a complex one, which we haven't tested and which can change fast with the wavelength. The mean index rises by 0.4742 from 656 to 486 nm, for an Abbe number of 4.5, which doesn't count, since the crystal absorbs at or near those wavelengths.", "Sunlight (AM1.5G) offers 22.4 mA/cm² above the band gap of 1.70 eV, of which a film 500 nm thick on a mirror, with no reflection at its front, absorbs 16.5. With only the radiative loss of a perfect absorber with that gap, a film's efficiency would be 21.3%.", "Spin–orbit coupling, which is left out, narrows the least direct gap by 0.09 eV, and may move the onsets by as much.", "The remaining notes are on the crystal's structure and ground state.", "At its size, the gap in r²SCAN+rVV10 is typically 20 to 40% too narrow, by our tests, and can be under half the real one."]}, "run_times": {"this_property": ["HSE06 single point with band energies (10 atoms, 48 k-points, bands at 5 k-points): 45 s on 16 vCPUs (Intel Xeon).", "r²SCAN+rVV10 single point with independent-particle optics (10 atoms, 4×4×4 k-mesh, 128 bands, k·p interpolation between the k-points): 80 s on 4 vCPUs (Intel Xeon).", "r²SCAN+rVV10 single point with independent-particle optics (10 atoms, 4×4×4 k-mesh, 1 k-point for the optics, 27 empty bands): 44 s on 4 vCPUs (Intel Xeon).", "Together these used 20 vCPU-minutes."]}}